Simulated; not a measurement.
{"reaction": "GeCl3(SH) → GeCl3 + SH", "what": "Loss of SH from trichloro(sulfanyl)germane as a radical, in the gas", "ligands": {"SH": "sulfanyl"}, "about": "Each species is calculated as one uncharged molecule in vacuum, in its lowest form found, whatever its form in a real solid, liquid or vapour. Molecules are chosen to fill series, and some have never been made.", "series": ["Loss of SH from MCl3(SH) as a radical, in the gas", "Loss of X from GeCl3X as a radical, in the gas", "Loss of SH from Ge(SH)Z3 as a radical, in the gas"], "method": {"program": "The DFT code, in Gaussian basis sets, with all electrons and scalar relativity (X2C).", "structures": "Shapes, conformers and spins were searched with the learned potential OrbMol-v2. The lowest few of each spin were then relaxed in PBE0-D3(BJ), which also gave the harmonic vibrations. That used x2c-TZVPPall on C and H, and the energies' basis on other atoms.", "energies": "Single points on those structures, each with a search for lower electronic states, in x2c-TZVPPall (quadruple zeta from K on) with added diffuse functions, and with no counterpoise correction. Open shells are unrestricted, and so is a singlet where that lowers it. Each species has the spin that is lowest in ωB97M-V, which is the main method. ωB97M(2) is a double hybrid.", "CCSD(T)": "On restricted Hartree–Fock orbitals, in x2c-TZVPPall, plus MP2's change on going to x2c-QZVPPall with added diffuse functions. Hf to Hg instead have cc-pwCVTZ-PP and cc-pwCVQZ-PP, with core potentials. The valence is correlated, with any shells just under it, and the rest is frozen. It isn't extrapolated to a complete basis.", "thermal_terms": "An ideal gas at 1 bar, of rigid rotors with PBE0-D3(BJ)'s unscaled harmonic vibrations. The entropy of modes under about 100 cm⁻¹ is damped by Grimme's formula. Only one conformer counts, so entropies and free energies of floppy molecules are rough. All the methods share these terms, and the spin–orbit shift.", "charges_and_bond_orders": "Intrinsic charges and spin populations come from the DFT code's own form of intrinsic atomic orbitals, and bond orders are Wiberg–Mayer indices in similar orbitals.", "spin_orbit_coupling": "Only degenerate radicals' first-order lowering is counted, from their PBE0 orbitals, or for a free atom from the DFT code's built-in PBE atom."}, "check_against_measurements": "This reaction counts as unchecked, as the check had too few cases like it. On 36 measured main-group bond enthalpies (nearly all to H, halogens or alkyls, and none of them to Ga or In), ωB97M-V is off by a mean of 10 kJ/mol (3.1%), and passes the marks that were set beforehand.", "check_of_the_search": "Of 139 random reactions that were searched again, with 2.5 times the effort and other random starts, 0 of 263 species and 2 of 32 saddles came out over 4 kJ/mol lower. The largest fall in a barrier was 41 kJ/mol (13%). The reaction enthalpies moved by a mean of 0.1 kJ/mol (0.04%). That leaves out 1 whose repeat hadn't ended.", "products_less_reactants": {"enthalpy_at_298_K_kJ_per_mol": {"ωB97M-V": 302.3, "PBE0-D3(BJ)": 299.3, "r²SCAN-D4": 290.3, "ωB97M(2)": 312.4, "CCSD(T)": 309.1}, "agreement": "The 5 values agree on its sign. They span 22 kJ/mol, or 7% of ωB97M-V's.", "its_parts_kJ_per_mol": {"ωB97M-V electronic energy": 311.4, "spin–orbit shift": -2.3, "PBE0-D3(BJ) zero-point energy": -10.2, "heating to 298 K": 3.4}, "PBE0-D3(BJ)_entropy_at_298_K_J_per_mol_K": 148, "ωB97M-V_Gibbs_energy_at_1_bar_kJ_per_mol": {"298 K": 258, "500 K": 227, "700 K": 197}, "D3(BJ)_dispersion's_part_of_PBE0's_value_kJ_per_mol": 9.4}, "the_broken_bond_in_PBE0-D3(BJ)": {"ligand": "SH", "distances_Å": {"Ge–S": 2.184}, "bond_order": 0.97, "relaxed_force_constant_N_per_m": 239, "ligand's_intrinsic_charge_e": -0.12, "ligand's_Bader_charge_e": -0.3, "electronic_energy_to_part_the_unrelaxed_fragments_kJ_per_mol": 309, "their_relaxation_afterwards_kJ_per_mol": {"the rest": -2, "the ligand": 0}}, "ceilings_on_the_rate": {"method": "A rough ceiling, as no path was searched: the equilibrium constant, times the rate at which the two products would rejoin if every collision of hard spheres 5 Å across did so, and at most kT/h. A barrier to rejoining, a change of spin or the need to line up makes the real rate lower, perhaps by powers of ten. It's the forward rate alone, in the high-pressure limit, so a small molecule at a reactor's pressure can be far slower, and a surface far faster. The rates aren't checked against measurements, and an error of 10 kJ/mol changes one 8-fold at 300 °C. The methods share their entropies, whose error can be tenfold too, and isn't in the spread.", "200 °C": {"log10_of_the_rate_per_s": {"ωB97M-V": -15.7, "PBE0-D3(BJ)": -15.4, "r²SCAN-D4": -14.4, "ωB97M(2)": -16.8, "CCSD(T)": -16.5}, "spread_across_methods_in_powers_of_ten": 2.4, "in_ωB97M-V": {"set_by": "the products' parting", "ΔH_kJ_per_mol": 302, "log10_of_the_prefactor_of_exp(−ΔH/RT)_per_s": 17.6}}, "300 °C": {"log10_of_the_rate_per_s": {"ωB97M-V": -9.9, "PBE0-D3(BJ)": -9.6, "r²SCAN-D4": -8.8, "ωB97M(2)": -10.8, "CCSD(T)": -10.5}, "spread_across_methods_in_powers_of_ten": 2.0, "in_ωB97M-V": {"set_by": "the products' parting", "ΔH_kJ_per_mol": 301, "log10_of_the_prefactor_of_exp(−ΔH/RT)_per_s": 17.5}}, "400 °C": {"log10_of_the_rate_per_s": {"ωB97M-V": -5.8, "PBE0-D3(BJ)": -5.6, "r²SCAN-D4": -4.9, "ωB97M(2)": -6.6, "CCSD(T)": -6.4}, "spread_across_methods_in_powers_of_ten": 1.7, "in_ωB97M-V": {"set_by": "the products' parting", "ΔH_kJ_per_mol": 300, "log10_of_the_prefactor_of_exp(−ΔH/RT)_per_s": 17.5}}}, "species": [{"species": "GeCl3(SH)", "name": "trichloro(sulfanyl)germane", "formula": "HCl3GeS", "spin": "singlet", "starts_relaxed": {"by the learned potential": 24, "by DFT, until clearly higher": 4}, "in_PBE0-D3(BJ)": {"bonds_to_the_centre": [{"ligand": "Cl", "count": 3, "distances_Å": {"Ge–Cl": 2.121}, "bond_order": 0.89, "relaxed_force_constant_N_per_m": 268, "ligand's_intrinsic_charge_e": -0.27}, {"ligand": "SH", "count": 1, "distances_Å": {"Ge–S": 2.184}, "bond_order": 0.97, "relaxed_force_constant_N_per_m": 239, "ligand's_intrinsic_charge_e": -0.12}], "angles_degrees": {"Cl–Ge–Cl": [107, 109], "Cl–Ge–S": [107, 112]}, "centre's_charge_e": {"intrinsic": 0.95, "Bader": 1.85}, "dipole_moment_D": 1.44, "highest_filled_level_eV": -8.39, "orbital_gap_eV": 6.12, "zero_point_energy_kJ_per_mol": 36.1, "entropy_at_298_K_J_per_mol_K": 383, "strongest_harmonic_infrared_bands_[cm⁻¹,km/mol]": [[155, 6], [168, 26], [441, 150], [447, 74], [2698, 7]], "atoms_Å": "Ge 0.000 0.000 0.000; Cl -0.501 1.823 -0.962; Cl 0.392 0.386 2.055; Cl 1.806 -0.751 -0.835; S -1.682 -1.364 -0.286; H -1.067 -2.344 0.400"}}, {"species": "GeCl3", "name": "germanium trichloride", "formula": "Cl3Ge", "spin": "doublet", "⟨S²⟩_in_ωB97M-V": 0.754, "starts_relaxed": {"by the learned potential": 16, "by DFT, until clearly higher": 3}, "in_PBE0-D3(BJ)": {"bonds_to_the_centre": [{"ligand": "Cl", "count": 3, "distances_Å": {"Ge–Cl": 2.149}, "bond_order": 0.96, "relaxed_force_constant_N_per_m": 230, "ligand's_intrinsic_charge_e": -0.26}], "angles_degrees": {"Cl–Ge–Cl": [109]}, "centre's_charge_e": {"intrinsic": 0.78, "Bader": 1.49}, "centre's_intrinsic_spin_population": 0.59, "dipole_moment_D": 1.15, "highest_filled_level_eV": -7.64, "orbital_gap_eV": 2.95, "zero_point_energy_kJ_per_mol": 9.8, "entropy_at_298_K_J_per_mol_K": 336, "strongest_harmonic_infrared_bands_[cm⁻¹,km/mol]": [[128, 3], [162, 4], [379, 9], [418, 183]], "atoms_Å": "Ge 0.000 0.000 0.000; Cl 1.586 -1.138 -0.899; Cl 0.638 2.044 0.179; Cl -0.378 -0.783 1.965"}}, {"species": "SH", "name": "sulfanyl radical", "formula": "HS", "smiles": "[SH]", "spin": "doublet", "⟨S²⟩_in_ωB97M-V": 0.753}], "run_times": ["search over shapes, conformers and spins, with the learned potential OrbMol-v2, 3 runs (2 to 6 atoms): 11 to 32 s each on 4 vCPUs (AMD EPYC).", "PBE0-D3(BJ) relaxations and vibrations, in the DFT code, 3 runs (2 to 6 atoms): 5 to 405 s each on 4 vCPUs (AMD EPYC).", "single points in four functionals, with PBE0's charges and bond orders, in the DFT code, 3 runs (2 to 6 atoms): 8 to 75 s each on 4 vCPUs (AMD EPYC).", "CCSD(T) in a triple-zeta basis, and MP2 in a quadruple-zeta one, in the DFT code, 2 runs (4 to 6 atoms): 48 to 59 s each on 8 vCPUs (AMD EPYC).", "CCSD(T) in a triple-zeta basis, and MP2 in a quadruple-zeta one, in the DFT code (2 atoms): 4 s on 4 vCPUs (AMD EPYC).", "PBE0-D3(BJ) single points of the two unrelaxed fragments, in the DFT code (4 atoms): 6 s on 4 vCPUs (AMD EPYC)."]}